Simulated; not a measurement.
{"formula": "TiNbZnSn", "space_group": "Pmmm", "property": "electric field gradients and quadrupole couplings", "method": {"name": "r²SCAN", "program": "dft", "known_error": "In our tests on 74 crystals, 83 quadrupole couplings of various elements lay typically 10% from the measured ones, and within 25% four times in five, though small ones can be far off."}, "notes": ["The gradients are for atoms at rest. Vzz is the tensor's principal value of largest size. A coupling is the size of eQVzz/h, for the isotope's tabulated quadrupole moment Q (Stone, IAEA, INDC(NDS)-0833, 2021).", "Spin–orbit coupling is left out, which can move the gradients at and beside Sn. In our tests it moved some heavy elements' by next to nothing, and Bi's in Bi₂Se₃ by over half."], "caution": "Some of these results are doubtful; see the notes after them.", "structure": {"cell": {"a": 3.96, "b": 4.058, "c": 4.308}, "sites": [["Ti", "1a", 0, 0, 0], ["Nb", "1f", 0.5, 0.5, 0], ["Zn", "1g", 0, 0.5, 0.5], ["Sn", "1d", 0.5, 0, 0.5]], "relaxed_in": "r²SCAN", "starting_structure": "a calculated one from the Alexandria database"}, "values": {"sites": {"Ti": {"Vzz_1e21_V_per_m2": 3.91, "asymmetry": 0.61, "isotope": "49Ti", "quadrupole_coupling_size_MHz": 23.3, "highest_NQR_line_MHz": 4.8}, "Nb": {"Vzz_1e21_V_per_m2": -5.36, "asymmetry": 0.87, "Vzz_axis": "along a", "isotope": "93Nb", "quadrupole_coupling_size_MHz": 41.5, "highest_NQR_line_MHz": 6.47}, "Zn": {"Vzz_1e21_V_per_m2": -6.75, "asymmetry": 0.11, "isotope": "67Zn", "quadrupole_coupling_size_MHz": 19.9, "highest_NQR_line_MHz": 5.96}, "Sn": {"Vzz_1e21_V_per_m2": -13.8, "asymmetry": 0.15}}}, "ground_state": {"method": "r²SCAN", "program": "dft", "energy_above_hull_meV_per_atom": 77, "magnetic_order": "none"}, "notes_on_the_results": {"notes": ["By Löwdin's projections, Nb's d orbitals hold 4.71 electrons, and dxy + dx²−y² − (dxz + dyz)/2 − dz² is −0.20, with z along the axis of Vzz. These counts move charge from anions to cations, so they compare only between sites with like neighbours, and to about 0.03 electron. A positive imbalance makes Vzz more positive, but uneven p orbitals, which aren't counted, often outweigh it.", "At Ti, Zn and Sn, a coarser mesh of k-points may change the gradient by up to a quarter, or by 0.04 × 10²¹ V/m² where it is small.", "Where the asymmetry is near 1, Vzz's sign and axis say little."]}, "run_times": {"this_property": ["r²SCAN single point with electric field gradients, 2 runs (4 atoms): 12 s (5,760 k-points) and 24 s (13,832 k-points) on 16 vCPUs (AMD EPYC).", "r²SCAN single point (4 atoms, 2,904 k-points): 25 s on 4 vCPUs (AMD EPYC).", "Together these used 11 vCPU-minutes."]}}